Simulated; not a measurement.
{"formula": "ScAuAl4Ge2", "space_group": "R-3m", "property": "surface energy and work function", "of": {"face": "(1 0 -1 4)", "termination": "Al, with Al at 0.39 Å and Ge at 0.71 Å beneath it as cut"}, "method": {"name": "r²SCAN on a slab", "program": "dft", "known_error": "In our r²SCAN tests, work functions were 0.2 eV too low on average and up to 0.7 (37 faces of 16 crystals), and five elements' mean surface energies within 21% of measurement; compounds' are untested."}, "notes": ["The surface stress is rough: in our test on one face of a metal, it went from 0.8 to 1.9 N/m with the mesh and the thickness.", "The slab is bare and stoichiometric. A learned potential (PET-OMat) chose its cut and starting positions, from which r²SCAN relaxed it. A reconstruction may have been missed, and no other thickness was tried.", "The values leave out spin–orbit coupling."], "structure": {"cell": {"a": 4.171, "c": 30.032}, "sites": [["Sc", "3a", 0, 0, 0], ["Au", "3b", 0, 0, 0.5], ["Al", "6c", 0, 0, 0.194], ["Al", "6c", 0, 0, 0.4141], ["Ge", "6c", 0, 0, 0.2815]], "relaxed_in": "r²SCAN", "starting_structure": "a guess, made by putting other elements into another crystal's structure, and relaxing or resizing it with learned potentials", "slab": {"atoms": 32, "thickness_A": 13.0, "surface_cell": {"a": 4.17, "b": 11.11, "gamma": 90.0}}}, "values": {"surface_energy_J_per_m2": 0.88, "work_function_eV": 3.91, "tensile_surface_stress_averaged_over_directions_N_per_m": 1.2, "outer_atoms_move_out_from_slab_middle_A": {"Al": -0.22}}, "ground_state": {"method": "r²SCAN", "program": "dft", "energy_above_hull_meV_per_atom": 0, "magnetic_order": "none"}, "notes_on_the_results": {"notes": ["The cut breaks 8.6 Sc–Al (3.42 Å), 4.3 Al–Al (2.92 Å), 4.3 Al–Ge (2.56 Å), 4.3 Au–Al (2.54 Å) and 4.3 Sc–Ge (2.87 Å) bonds per nm², besides 4.3 Al–Al (2.98 Å) contacts, for the two new faces together."]}, "run_times": {"this_property": ["The learned potential PET-OMat, first guess at the structure, which DFT may not use (8 atoms): 9 s on 4 vCPUs (Intel Xeon).", "The learned potential PET-OMat, screening and relaxations of candidate slabs, 3 runs (at most 112 atoms): from 30 s (1 face) to 4.8 min (13 faces) on 16 vCPUs, summing to 6.2 min.", "r²SCAN relaxation in a fixed cell, 5 runs (cell with vacuum): from 19 s (16 atoms, 81 k-points, 5 steps) to 2.1 min (24 atoms, 36 k-points, 7 steps) on 16 vCPUs, summing to 4.5 min.", "r²SCAN single point, 8 runs: from 11 s (16 atoms, 169 k-points, cell with vacuum) to 1.8 min (48 atoms, 42 k-points, cell with vacuum) on 16 vCPUs, summing to 6.2 min.", "r²SCAN single point, 2 runs (8 atoms): 56 s (1,183 k-points) and 75 s (1,300 k-points) on 4 vCPUs (Intel Xeon).", "Together these used 4.6 vCPU-hours.", "These runs were for 5 cuts of its faces together."]}}